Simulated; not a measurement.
{"formula": "PaPdPN", "space_group": "P4/nmm", "property": "plasma frequency and Fermi velocity", "method": {"name": "r²SCAN", "program": "The DFT code and BoltzTraP2 26.3.1", "known_error": "In our tests on 28 metals, its plasma frequencies missed the measured ones by 13% in the median and were mostly too high, most of all in the magnets Fe and FeSn, at 1.7 and 2.6 times the measured."}, "notes": ["BoltzTraP2 interpolated the bands from 570 irreducible k-points. The sums over the Fermi surface are at 300 K, without spin–orbit coupling. The plasma frequency is Drude's, unscreened. All electrons are taken to have one mean free path λ, which isn't calculated. Correlations that make electrons heavier are left out.", "In reality an actinide's 5f bands are much changed by spin–orbit coupling and by correlation, which are left out, so these figures are only a rough guide wherever those bands reach the Fermi level.", "These are the figures of the magnetic order that is given, and can change much with that order.", "The remaining notes are on the crystal's structure and ground state.", "Few compounds of Pa have been made, so a missing competing phase is likelier than usual.", "DFT can miss strong correlation in the 5f bands of protactinium, so the real states at the Fermi level may be quite different."], "caution": "The crystal's structure or ground state is in some doubt; see the notes after the results.", "values": {"plasma_frequency_eV": 2.56, "rms_fermi_velocity_1e5_m_per_s": 2.08, "resistivity_times_mean_free_path_1e-16_ohm_m2": 16.9, "lowest_plasma_frequency_eV": 1.37, "highest_plasma_frequency_eV": 2.98, "resistivity_times_mean_free_path_along_best_axis_1e-16_ohm_m2": 12.4, "resistivity_times_mean_free_path_along_worst_axis_1e-16_ohm_m2": 61.9}, "structure": {"origin_choice": 2, "cell": {"a": 3.925, "c": 8.118}, "sites": [["Pa", "2c", 0.25, 0.25, 0.3539], ["Pd", "2a", 0.75, 0.25, 0], ["P", "2c", 0.25, 0.25, 0.8222], ["N", "2b", 0.75, 0.25, 0.5]], "relaxed_in": "r²SCAN", "starting_structure": "a calculated one from the Alexandria database"}, "ground_state": {"method": "r²SCAN", "program": "dft", "energy_above_hull_meV_per_atom": 3, "magnetic_order": "antiferromagnetic", "kind_of_order_is_decided_in_this_method": false}, "notes_on_the_results": {"notes": ["The plasma frequency is 2.98 eV in the ab plane and 1.37 along c, with a root mean square of 2.56. On their own k-mesh, these sums have 0.91 states per eV and atom at the Fermi level.", "The resistivity times λ is 12.4 × 10⁻¹⁶ Ω m² in the ab plane and 61.9 along c, with a harmonic mean of 16.9.", "The remaining notes are on the crystal's structure and ground state.", "The magnetic order is undecided, since the lowest states are too close to rank with confidence. DFT often gives a metal weak moments that the real one lacks, so this one's may not be real."]}, "run_times": {"this_property": ["r²SCAN single point with band energies, 8 runs (16 atoms, 392 k-points, spin-polarised): from 26 s (bands at 44 k-points) to 1.7 min (bands at 320 k-points) on 16 vCPUs (Intel Xeon), summing to 8.7 min.", "BoltzTraP2, band interpolation and Boltzmann transport, 4 runs (16 atoms, 16 bands): from 4 s (44 irreducible k-points) to 7 s (570 irreducible k-points) on 4 vCPUs (Intel Xeon), summing to 20 s.", "Together these used 2.3 vCPU-hours."]}}